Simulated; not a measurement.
{"formula": "Hf2SnC", "space_group": "R-3m", "property": "relaxed structure and formation energy", "method": {"name": "r²SCAN", "program": "dft", "known_error": "On alloys and other crystals with few anions or none in our tests, it missed measured formation enthalpies by 0.05 eV per atom and volumes by 1.5% on average. Its competing phases and elements may have used any of our builds. Put on one zero, their energies agreed within 0.13 meV per atom in nine of ten, but about one magnetic run in fifty ended in another state."}, "notes": ["A learned potential took the relaxation's first steps, and DFT finished it. No distortion of lower symmetry was looked for, except any that an order of spins or orbitals brings, so the crystal may be unstable against one.", "The values with spin–orbit coupling rest on a further run, with no atom moved. All the others leave it out.", "The hull is built from a list of measured and predicted phases of these elements, in the same method. Most of those were relaxed by a learned potential and then loosely by DFT, which in a few left the potential's cell as it was.", "In our tests the cohesive energies of 22 transition metals missed by 0.4 eV per atom on average, and a compound carries its elements' errors in proportion.", "The states at the Fermi level are averaged over about 0.1 eV.", "r²SCAN puts grey tin, the reference for Sn, about 0.1 eV per atom too far below white tin, the metal (against the real difference in Mehl et al., arXiv:2010.07168). So a metal's formation energy can be about 0.1 eV too high for each Sn atom, as our fit to measured intermetallics also finds, with a wide scatter. That changes its energy above the hull only where elemental Sn is a competing phase."], "structure": {"cell": {"a": 3.35, "c": 21.649}, "sites": [["Hf", "6c", 0, 0, 0.222], ["Sn", "3a", 0, 0, 0], ["C", "3b", 0, 0, 0.5]], "relaxed_in": "r²SCAN", "before_relaxation": {"source": "a calculated one from the Alexandria database", "space_group": "R-3m", "cell": {"a": 3.351, "c": 21.931}, "sites": [["Hf", "6c", 0, 0, 0.2216], ["Sn", "3a", 0, 0, 0], ["C", "3b", 0, 0, 0.5]]}}, "values": {"formation_energy_eV_per_atom": -0.768, "energy_above_hull_meV_per_atom": 65, "cohesive_energy_eV_per_atom": 6.67, "band_gap_eV": 0.0, "states_at_fermi_level_per_eV_per_atom": 0.44, "unenhanced_sommerfeld_coefficient_mJ_per_K2_per_mol_of_atoms": 1.03, "density_g_per_cm3": 11.55, "volume_Å3_per_atom": 17.53, "magnetic_order": "none", "formation_energy_with_spin_orbit_eV_per_atom": -0.769, "band_gap_with_spin_orbit_eV": 0.0, "states_at_fermi_level_with_spin_orbit_per_eV_per_atom": 0.45, "dimensions_of_bonding": 3, "is_polar": false, "nearest_neighbours_Å": {"Hf–C": 2.28, "Hf–Sn": 3.09}, "neighbours": {"Hf": "3 C at 2.28 Å, 9 Hf (3 at 3.08 and 6 at 3.35 Å) and 3 Sn at 3.09 Å", "Sn": "6 Hf at 3.09 Å and 6 Sn at 3.35 Å [cuboctahedron]", "C": "6 Hf at 2.28 Å [CHf₆ octahedron, angles 85 to 95°]"}, "lowest_mixture_of_other_formulas": [{"formula": "Hf3SnC2", "space_group": "P6_3/mmc", "share_of_atoms": 0.75, "formation_energy_eV_per_atom": -0.948, "structure_is_by_analogy": true}, {"formula": "Hf5Sn4", "space_group": "P6_3/mcm", "share_of_atoms": 0.188, "formation_energy_eV_per_atom": -0.436, "structure_is_from": "the Materials Project"}, {"formula": "HfSn2", "space_group": "P6_222", "share_of_atoms": 0.062, "formation_energy_eV_per_atom": -0.264, "structure_is_from": "the Materials Project"}], "energy_above_that_mixture_meV_per_atom": 42}, "measured": ["Measured on Hf2SnC (P63/mmc): density 11.8 g/cm³.", "Measured on Hf2SnC (P63/mmc): density 11.8 g/cm³ (theoretical density from lattice parameters)."], "notes_on_the_results": {"notes": ["Through its 3 C, Hf shares edges with 3 Hf, and corners with 9 Hf (Hf–C–Hf 95 to 180°). That count leaves out Sn.", "The formation energy is relative to hcp Hf, grey Sn and graphite.", "The crystal lies 65 meV per atom above another structure of this formula, one from the Materials Project in space group P6_3/mmc. That structure has a formation energy of −0.833 eV per atom and 17.3 Å³ per atom, and is listed with 8 atoms in its primitive cell. On its own mesh of k-points, that structure's gap is zero in r²SCAN. The Materials Project or the COD lists a sample in that space group.", "No lower state came from starting with parallel spins."]}, "run_times": {"relaxation_and_ground_state": ["The learned potential PET-MAD, first guess at the structure, which DFT may not use (4 atoms): 11 s on 4 vCPUs (AMD EPYC).", "r²SCAN single point, 4 runs (4 atoms): from 9 s (512 k-points, light settings) to 13 s (512 k-points, spin-polarised, light settings) on 4 vCPUs (Intel Xeon), summing to 43 s.", "r²SCAN relaxation (4 atoms, 675 k-points, 5 steps): 13 s on 4 vCPUs (Intel Xeon).", "r²SCAN relaxation (4 atoms, 3,200 k-points, 5 steps): 22 s on 16 vCPUs (Intel Xeon).", "r²SCAN single point with band energies (4 atoms, 722 k-points, bands at 319 k-points): 25 s on 4 vCPUs (Intel Xeon).", "r²SCAN single point with density of states (4 atoms, 2,646 k-points): 26 s on 4 vCPUs (Intel Xeon).", "r²SCAN+SOC single point with density of states (4 atoms, 2,646 k-points): 46 s on 16 vCPUs (Intel Xeon).", "Together these used 26 vCPU-minutes."]}}